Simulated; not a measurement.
{"formula": "Yb3Ir3Ga8", "space_group": "Immm", "property": "magnetic moments under pressure", "method": {"name": "r²SCAN, from cells of slightly less and more volume with the shape and atoms relaxed, at 0 K", "program": "dft", "known_error": "In our tests of r²SCAN on three strongly magnetic metals, the net moment's fall with pressure was within 12% of the measured one in two of them, but three times too small in YFe₂, and in 29 crystals whose d ln m/d ln V was 1 or more, another meta-GGA found no magnetic order in half, and typically differed by a factor of two in the rest."}, "notes": ["The values leave out spin–orbit coupling.", "The remaining notes are on the crystal's structure and ground state.", "r²SCAN binds trivalent Yb too weakly, by about 0.6 eV for each Yb atom beyond its usual error, and divalent YbCl₂ by 0.4, in our tests against measurement. It also puts Yb's filled 4f levels too high, which narrows the gap of a compound of divalent Yb or closes it."], "caution": "Some of these results are doubtful; see the notes after them.", "structure": {"cell": {"a": 4.167, "b": 9.667, "c": 12.393}, "sites": [["Yb", "2a", 0, 0, 0], ["Yb", "4i", 0, 0, 0.3271], ["Ir", "2d", 0.5, 0, 0.5], ["Ir", "4h", 0, 0.2237, 0.5], ["Ga", "8l", 0, 0.2859, 0.1221], ["Ga", "8l", 0, 0.3673, 0.3299]], "relaxed_in": "r²SCAN", "starting_structure": "a calculated one from the Materials Project"}, "values": {"log_moment_slope_with_log_volume": null, "hydrostatic_bulk_modulus_GPa": 97.7}, "ground_state": {"method": "r²SCAN", "program": "dft", "energy_above_hull_meV_per_atom": 77, "magnetic_order": "ferrimagnetic", "kind_of_order_is_decided_in_this_method": false}, "notes_on_the_results": {"notes": ["With 2% less and more volume (steps of 0.02 in ln V), and the shape and atoms relaxed, in the same magnetic order, the pressure changes by +2.06 and −1.85 GPa, which is a bulk modulus of 97.7 GPa. Each 1% of volume changes a by 0.30%, b by 0.42% and c by 0.28%.", "The integral of the spin density's size, which is 0.07 μB per atom, changes by −2.62% when squeezed and by +1.10% when stretched. Those make no single slope, as where the spin state changes. The squeezed side alone gives a d ln m/d ln V of 1.31 and the stretched side 0.55, and neither counts as a result.", "The remaining notes are on the crystal's structure and ground state.", "The magnetic order is undecided, since the lowest states are too close to rank with confidence. DFT often gives a metal weak moments that the real one lacks, so this one's may not be real.", "Spin–orbit coupling takes the ground state's density of states at the Fermi level from 0.89 to 1.44 per eV per atom. So large a change may come from a sharp peak, and is then unreliable.", "Spin–orbit coupling takes the ground state's largest spin moment from 0.30 to 0.15 μB."]}, "run_times": {"this_property": ["r²SCAN relaxation in a fixed cell, 6 runs (14 atoms, 375 k-points, spin-polarised): from 3.5 min (1 step) to 44 min (5 steps) on 16 vCPUs, summing to 91 min.", "r²SCAN relaxation in a fixed cell, with its SCF unconverged, 2 runs (14 atoms, 375 k-points, spin-polarised): 3.5 to 6.5 min each on 16 vCPUs.", "Together these used 27 vCPU-hours."]}}